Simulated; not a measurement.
{"formula": "Bi6Cu3S10I", "space_group": "Pnma", "property": "relaxed structure and ground state", "method": {"name": "r²SCAN+D3", "program": "dft", "in_general": "The crystal is relaxed with density functional theory in a plane-wave PAW code, using r²SCAN+D3, with spin. That is r²SCAN, a meta-GGA functional, with the D3(BJ) correction for dispersion forces. DFT starts from a learned potential's guess (PET-MAD or PET-OMat) where that lies near the starting structure, and from the starting structure too where the guess goes far. A few collinear magnetic orders are tried wherever a moment survives, and the relaxation keeps the starting symmetry unless such an order lowers it. All this is at 0 K, for perfectly ordered crystals, without zero-point energy, spin–orbit coupling or a Hubbard U. D3 adds an attraction between pairs of atoms, whose strength goes by their elements and their numbers of neighbours. It is used with Becke–Johnson damping and without its three-body term. D4 has one, but its pair terms differ too, since they depend on charges and have other fitted numbers. In the binding between layers, chains or molecules, that difference outweighed the triples in about half of 38 crystals that we compared. For some elements the pairs' strength can change abruptly with the number of neighbours, which put steps of up to 75 meV per atom in the energies of their measured crystals as we scaled the cells. Such steps turned up with Cr, Mn, Fe, Co, Ni, Ge, Mo, Tc, Ru, Pd, In, Sn, W, Re, Tl and Pb, though seldom with some of them.", "caveats": ["Spin–orbit coupling, which is left out, may narrow or close this gap. In our tests on 266 insulators with bismuth, pooled over methods from PBE and r²SCAN to hybrids and G₀W₀, it took 0.45 eV off the gap in the median, and up to 1.7."]}, "structure": {"cell": {"a": 17.428, "b": 3.975, "c": 27.225}, "sites": [["Bi", "4c", 0.0119, 0.25, 0.1479], ["Bi", "4c", 0.133, 0.25, 0.7405], ["Bi", "4c", 0.2452, 0.25, 0.3452], ["Bi", "4c", 0.3375, 0.25, 0.0743], ["Bi", "4c", 0.4, 0.25, 0.5061], ["Bi", "4c", 0.4542, 0.25, 0.9367], ["Cu", "4c", 0.0558, 0.25, 0.3122], ["Cu", "4c", 0.3175, 0.25, 0.6144], ["Cu", "4c", 0.339, 0.25, 0.7508], ["S", "4c", 0.0303, 0.25, 0.9465], ["S", "4c", 0.0828, 0.25, 0.5122], ["S", "4c", 0.1357, 0.25, 0.0776], ["S", "4c", 0.1434, 0.25, 0.837], ["S", "4c", 0.1947, 0.25, 0.6356], ["S", "4c", 0.241, 0.25, 0.2491], ["S", "4c", 0.3769, 0.25, 0.8313], ["S", "4c", 0.4001, 0.25, 0.6792], ["S", "4c", 0.4735, 0.25, 0.2515], ["S", "4c", 0.4769, 0.25, 0.1161], ["I", "4c", 0.2511, 0.25, 0.9543]], "relaxed_in": "r²SCAN+D3", "starting_structure": "a measured one from the Crystallography Open Database", "before_relaxation": {"space_group": "Pnma", "cell": {"a": 17.476, "b": 4.008, "c": 27.391}, "sites": [["Bi", "4c", 0.0088, 0.25, 0.1457], ["Bi", "4c", 0.136, 0.25, 0.7421], ["Bi", "4c", 0.2433, 0.25, 0.345], ["Bi", "4c", 0.336, 0.25, 0.0738], ["Bi", "4c", 0.3998, 0.25, 0.5067], ["Bi", "4c", 0.4566, 0.25, 0.9375], ["Cu", "4c", 0.0509, 0.25, 0.3115], ["Cu", "4c", 0.3174, 0.25, 0.6191], ["Cu", "4c", 0.3503, 0.25, 0.7523], ["S", "4c", 0.0297, 0.25, 0.9464], ["S", "4c", 0.0836, 0.25, 0.5116], ["S", "4c", 0.1372, 0.25, 0.0764], ["S", "4c", 0.1425, 0.25, 0.8371], ["S", "4c", 0.1929, 0.25, 0.635], ["S", "4c", 0.24, 0.25, 0.2498], ["S", "4c", 0.3757, 0.25, 0.834], ["S", "4c", 0.4068, 0.25, 0.679], ["S", "4c", 0.4705, 0.25, 0.2522], ["S", "4c", 0.4746, 0.25, 0.1147], ["I", "4c", 0.2506, 0.25, 0.9546]]}}, "values": {"volume_Å3_per_atom": 23.57, "density_g_per_cm3": 6.66, "formation_energy_eV_per_atom": -0.399, "band_gap_eV": 0.8, "least_direct_gap_eV": 0.8, "magnetic_order": "none"}, "measured": ["Measured at an unlisted temperature: a = 17.476 Å, b = 4.008 Å and c = 27.391 Å (Liang et al., Journal of Solid State Chemistry, 2015; COD 1561613). The relaxed volume is 1.7% smaller. In the measured cell, the relaxed fractional coordinates put every atom within 0.21 Å of its measured place."], "notes_on_the_results": {"notes": ["Relaxed Bi₆Cu₃S₁₀I: space group Pnma, 80 atoms in the primitive cell, 23.57 Å³ per atom, 6.66 g/cm³", "Neighbours: Bi1 has 8 S (4 at 2.65 to 2.88 and 4 at 3.33 to 3.38 Å). Bi2 has 6 S at 2.63 to 3.05 Å [BiS₆ octahedron, uneven bonds, angles 79 to 110°]. Bi3 has 5 S (1 at 2.62, 2 at 2.79 and 2 at 2.94 Å), 3 Cu (1 at 3.42 and 2 at 3.56 Å) and 2 I at 3.57 Å. Bi4 has 5 S (2 at 2.66, 1 at 2.68 and 2 at 2.96 Å), 2 Cu at 3.53 Å and 1 I at 3.60 Å [1 more S at 3.52 Å]. Bi5 has 5 S (1 at 2.61, 2 at 2.84 and 2 at 2.85 Å), 1 Cu at 3.28 Å and 2 I at 3.59 Å. Bi6 has 6 S at 2.64 to 3.17 Å and 1 I at 3.57 Å. Cu1 and Cu3 have 4 S at 2.22 to 2.43 Å [CuS₄, with angles of 96 to 135°]. Cu2 has 4 S (1 at 2.22, 1 at 2.28 and 2 at 2.37 Å) and 1 Bi at 3.28 Å [CuS₄, with angles of 96, 114 and 116°]. S1 and S4 have 5 Bi (3 at 2.61 to 2.84 and 2 at 3.33 to 3.38 Å). S2 has 5 Bi (1 at 2.64, 2 at 2.93 and 2 at 2.96 Å). S3 has 2 Cu at 2.37 Å (114° apart) and 3 Bi (2 at 2.85 and 1 at 2.88 Å). S5 has 1 Cu at 2.22 Å and 3 Bi (2 at 2.66 and 1 at 3.05 Å). S6 has 2 Cu at 2.43 Å and 3 Bi (1 at 2.62 and 2 at 2.97 Å). S7 has 3 Cu (1 at 2.29 and 2 at 2.37 Å) and 3 Bi (2 at 2.94 and 1 at 3.17 Å). S8 has 2 Cu at 2.22 and 2.28 Å (112° apart) and 2 Bi at 2.65 Å. S9 and S10 have 1 Cu at 2.25 to 2.39 Å and 3 Bi at 2.68 to 2.82 Å. I has 6 Bi (3 at 3.57, 2 at 3.59 and 1 at 3.60 Å). The shortest Cu–Cu distance is 3.18 Å and Bi–Bi 3.97 Å.", "Formation energy: −0.399 eV per atom, from rhombohedral Bi (space group R-3m), fcc Cu (space group Fm-3m), orthorhombic S₈ (space group Fddd) and solid I₂ (space group Cmce).", "Magnetism: no moments survive from a start with parallel spins.", "Band gap (r²SCAN+D3): 0.80 eV, direct, at Γ. Spin–orbit coupling, which is left out, may narrow or close this gap. In our tests on 266 insulators with bismuth, pooled over methods from PBE and r²SCAN to hybrids and G₀W₀, it took 0.45 eV off the gap in the median, and up to 1.7."]}, "run_times": {"this_calculation": ["The learned potential PET-MAD, first guess at the structure, which DFT may not use (80 atoms): 14 s on 4 vCPUs (AMD EPYC).", "r²SCAN+D3 single point, 2 runs (80 atoms): 86 s (8 k-points, spin-polarised) and 88 s (48 k-points) on 16 vCPUs (AMD EPYC).", "r²SCAN+D3 relaxation, 2 runs (80 atoms): 51 s (24 k-points, 2 steps) and 2.6 min (12 k-points, 8 steps) on 16 vCPUs (AMD EPYC).", "r²SCAN+D3 single point with band energies, 2 runs (80 atoms, 14 k-points): 50 s (bands at 4 k-points) and 1.9 min (bands at 36 k-points) on 16 vCPUs (AMD EPYC).", "s-dftd3, D3 dispersion energies at several volumes (80 atoms): 2 s on 4 vCPUs (Intel Xeon).", "Together these used 2.4 vCPU-hours."]}}